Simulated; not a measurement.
{"formula": "YMgCu2", "space_group": "Amm2", "property": "optical response and colour of a metal", "method": {"name": "r²SCAN", "program": "dft", "known_error": "In our tests on 21 metals, its reflectance near 633 nm missed the measured one by 4 percentage points in the median, but by 19 to 28 in copper, TiN and AuAl₂, and in an earlier test by 38 in VN."}, "notes": ["The spectrum is that of independent particles, without local fields or spin–orbit coupling. The free electrons' damping isn't calculated, but taken as 0.1 eV. The transitions between bands are smeared by 0.1 eV, and their lifetimes, which would smooth peaks and dips, are left out.", "A reflectance is a flat surface's at normal incidence, and the colour is that of its mirror reflection in daylight. They and ε are means over polarisations. The film is free-standing and has that mean ε, and the sunlight is AM1.5G. The sphere is far smaller than the wavelength, and a value for a range is a mean over photon energy.", "r²SCAN puts the filled d bands of Cu too high, so any transitions from them begin too low, in a true metal by some tenths of an eV.", "The lowest plasmon is taken as the first energy at which ε₁ rises through zero with an ε₂ under 2, or under 5 if that zero is sharp. The strongest peak of energy loss can lie far higher. Over 8 eV ε₁ often grazes zero, so the plasmon can be many eV wide, and another zero could have counted. Its energy hasn't been tested against measurement."], "caution": "The crystal's structure or ground state is in some doubt; see the notes after the results.", "structure": {"cell": {"a": 4.033, "b": 3.757, "c": 10.185}, "sites": [["Y", "2a", 0, 0, 0], ["Mg", "2b", 0.5, 0, 0.2894], ["Cu", "2a", 0, 0, 0.7185], ["Cu", "2b", 0.5, 0, 0.5859]], "relaxed_in": "r²SCAN", "starting_structure": "a calculated one from the Alexandria database"}, "values": {"unscreened_plasma_energy_of_free_electrons_eV": 4.92, "least_unscreened_plasma_energy_over_polarisations_eV": 3.84, "polarisation_of_plasmon_and_onset": "along a", "lowest_plasmon_eV": 12.09, "interband_onset_eV": null, "reflectance_percent": {"450 nm": 53, "550 nm": 61, "633 nm": 69, "650 nm": 70}, "permittivity_at_633_nm": {"ε1": -12, "ε2": 14}, "interband_ε2": {"0.5 eV": 75, "0.75 eV": 44, "1 eV": 29, "1.25 eV": 28, "1.5 eV": 27, "2 eV": 12, "3 eV": 9.2, "5 eV": 5.0}, "plasmonic_quality_−ε1/ε2_at_633_nm": 0.88, "colour_CIELAB": {"L*": 83, "a*": 2, "b*": 7, "C*": 7}, "sunlight_absorbed_by_an_opaque_piece_percent": 33, "daylight_through_a_10_nm_film_percent": 33, "width_of_hyperbolic_range_eV": 0.0, "absorption_of_a_small_sphere_in_water_um2_per_um3": {"400 to 700 nm": 23, "700 to 1350 nm": 4.4}, "mean_interband_ε2_from_800_to_2500_nm": 37}, "ground_state": {"method": "r²SCAN", "program": "dft", "energy_above_hull_meV_per_atom": 69, "magnetic_order": "none"}, "notes_on_the_results": {"notes": ["The free electrons' plasma energy is 4.92 eV (5.6 along a, 5.1 along b and 3.8 along c). The plasmon is given for light polarised along a, where the crystal conducts best. With the transitions between bands, the lowest plasmon lies at 12.09 eV, where that polarisation's ε₁ rises through zero and ε₂, with the free electrons' part, is 0.64.", "For light polarised along a, the ε₂ of the transitions between bands is already over 1 at 0.3 eV, the lowest energy that is looked at, so no onset is given. A clear window, in which it stays under 1 just above the plasmon, is looked for only where the plasmon lies under 5 eV.", "At 633 nm, depending on the polarisation, it reflects 75% along a, 66% along b and 66% along c, a contrast of 9 points.", "The absorption of a small sphere of it in water has no strong, clear peak between 0.5 and 5 eV, but rises to 104 μm² per μm³ by 5 eV. The sphere's plasmon needs ε₁ near −3.5 and a small ε₂.", "From 0.88 eV to 1.12 eV, ε₁ is negative for one polarisation and positive for another. But to count as hyperbolic it has to be larger in size than ε₂ in both, and no such range is 0.05 eV wide. Within that stretch it comes nearest at 1.01 eV, where ε is −39 + 24i along a, −22 + 30i along b and 2.2 + 41i along c.", "The remaining notes are on the crystal's structure and ground state.", "Another structure of this formula, one built by analogy with a form of CeMgCu₂, in space group P6_3/mmc, lies 49 meV per atom below the crystal."]}, "run_times": {"this_property": ["r²SCAN single point with independent-particle optics (4 atoms, 864 k-points, 432-point k-mesh for the optics, 59 bands, k·p interpolation between the k-points): 88 s on 4 vCPUs (Intel Xeon)."]}}